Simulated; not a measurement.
{"formula": "BaCu(SeO3)2", "space_group": "P2_1/c", "property": "infrared spectrum", "method": {"name": "r²SCAN, from the harmonic vibrations at Γ and the Born charges, with those charges from Berry phases, and with the electronic permittivity in HSE06", "program": "dft", "known_error": "In our tests of r²SCAN on 200 measured infrared and Raman lines of 41 crystals, half of the frequencies were within 1.6% and nine in ten within 7%, soft ones worst, but no intensity was compared with a measurement; none of those tests was on a magnet."}, "notes": ["In our tests HSE06's electronic permittivity was 5% below the measured one in MnO, and 7 to 25% below PBEsol+U's in four oxides.", "By symmetry, the optical modes are 30Ag + 30Bg, seen in Raman spectra alone; and 29Au + 28Bu, seen in infrared spectra alone.", "Only a few kinds of bond are examined in naming a mode's motion, so it may also stretch others.", "The lines are at their harmonic, transverse frequencies. Stability away from Γ wasn't calculated. Intensities are areas, averaged over directions and for a mole of the formula as it's written. A relative one has the largest as 100, and is null where symmetry forbids the line. Brackets give the direction of the field that is absorbed. Only the main shares of the kinetic energy are given.", "The remaining notes are on the crystal's structure and ground state.", "A real form can lie above another if it is made at high pressure or temperature. DFT can also misrank two forms, as r²SCAN puts rutile above anatase, and hcp Co above bcc.", "r²SCAN binds monovalent Cu in oxides too weakly against divalent Cu and the metal, by about 0.1 eV for each Cu atom in our test against measurement. So it makes Cu₂O unstable against CuO and Cu, though the real one is stable.", "r²SCAN can choose the wrong magnetic order, or give one to a crystal that really has none."], "caution": "The crystal's structure or ground state is in some doubt; see the notes after the results.", "values": {"infrared_active_lines": 57, "strongest_line_cm-1": 671, "its_intensity_km_per_mol": 913, "total_intensity_km_per_mol": 4349, "highest_polar_longitudinal_frequency_cm-1": 851, "lines": [{"frequency_cm-1": 42, "symmetry": "Ag", "relative_intensity": null, "raman_active": true, "kinetic_energy": "Ba 51%, Se 26%"}, {"frequency_cm-1": 49, "symmetry": "Ag", "relative_intensity": null, "raman_active": true, "kinetic_energy": "Ba 43%, Se 31%, O 17%"}, {"frequency_cm-1": 56, "symmetry": "Au (∥ b)", "relative_intensity": 0, "raman_active": false, "kinetic_energy": "Se 37%, O 30%, Cu 18%", "motion": "shifts SeO₃ groups"}, {"frequency_cm-1": 70, "symmetry": "Ag", "relative_intensity": null, "raman_active": true, "kinetic_energy": "Ba 71%"}, {"frequency_cm-1": 71, "symmetry": "Bg", "relative_intensity": null, "raman_active": true, "kinetic_energy": "Ba 38%, Se 30%, O 26%"}, {"frequency_cm-1": 72, "symmetry": "Bu (⊥ b)", "relative_intensity": 2, "raman_active": false, "kinetic_energy": "Se 38%, Ba 30%, O 25%", "motion": "shifts SeO₃ groups"}, {"frequency_cm-1": 74, "symmetry": "Au (∥ b)", "relative_intensity": 0, "raman_active": false, "kinetic_energy": "Se 49%, O 32%", "motion": "shifts SeO₃ groups"}, {"frequency_cm-1": 76, "symmetry": "Bg", "relative_intensity": null, "raman_active": true, "kinetic_energy": "O 57%, Se 30%"}, {"frequency_cm-1": 79, "symmetry": "Au (∥ b)", "relative_intensity": 0, "raman_active": false, "kinetic_energy": "Ba 72%"}, {"frequency_cm-1": 80, "symmetry": "Bg", "relative_intensity": null, "raman_active": true, "kinetic_energy": "Ba 60%, O 26%"}, {"frequency_cm-1": 81, "symmetry": "Bu (⊥ b)", "relative_intensity": 4, "raman_active": false, "kinetic_energy": "Ba 51%, Se 22%, O 18%"}, {"frequency_cm-1": 84, "symmetry": "Bg", "relative_intensity": null, "raman_active": true, "kinetic_energy": "Ba 36%, O 29%, Se 19%"}, {"frequency_cm-1": 89, "symmetry": "Au (∥ b)", "relative_intensity": 1, "raman_active": false, "kinetic_energy": "Se 43%, O 29%, Ba 28%", "motion": "shifts SeO₃ groups"}, {"frequency_cm-1": 90, "symmetry": "Bg", "relative_intensity": null, "raman_active": true, "kinetic_energy": "Ba 36%, Se 29%, O 23%"}, {"frequency_cm-1": 90, "symmetry": "Bu (⊥ b)", "relative_intensity": 2, "raman_active": false, "kinetic_energy": "Se 49%, O 28%, Ba 15%", "motion": "shifts SeO₃ groups"}, {"frequency_cm-1": 90, "symmetry": "Ag", "relative_intensity": null, "raman_active": true, "kinetic_energy": "Se 57%, O 35%", "motion": "shifts SeO₃ groups"}, {"frequency_cm-1": 93, "symmetry": "Ag", "relative_intensity": null, "raman_active": true, "kinetic_energy": "Se 38%, Ba 29%, O 29%", "motion": "shifts SeO₃ groups"}, {"frequency_cm-1": 94, "symmetry": "Bu (⊥ b)", "relative_intensity": 0, "raman_active": false, "kinetic_energy": "Ba 38%, Se 28%, O 17%"}, {"frequency_cm-1": 96, "symmetry": "Au (∥ b)", "relative_intensity": 0, "raman_active": false, "kinetic_energy": "Ba 51%, Se 23%, O 21%"}, {"frequency_cm-1": 96, "symmetry": "Ag", "relative_intensity": null, "raman_active": true, "kinetic_energy": "O 29%, Se 28%, Ba 22%"}, {"frequency_cm-1": 101, "symmetry": "Bg", "relative_intensity": null, "raman_active": true, "kinetic_energy": "Se 40%, Ba 29%, O 22%"}, {"frequency_cm-1": 105, "symmetry": "Bg", "relative_intensity": null, "raman_active": true, "kinetic_energy": "Se 39%, O 26%, Ba 26%"}, {"frequency_cm-1": 106, "symmetry": "Bu (⊥ b)", "relative_intensity": 2, "raman_active": false, "kinetic_energy": "Ba 43%, Se 31%, O 21%"}, {"frequency_cm-1": 107, "symmetry": "Ag", "relative_intensity": null, "raman_active": true, "kinetic_energy": "Se 41%, O 35%, Cu 19%"}, {"frequency_cm-1": 109, "symmetry": "Au (∥ b)", "relative_intensity": 3, "raman_active": false, "kinetic_energy": "O 65%, Se 19%", "motion": "turns SeO₃ groups"}, {"frequency_cm-1": 111, "symmetry": "Au (∥ b)", "relative_intensity": 2, "raman_active": false, "kinetic_energy": "Ba 50%, Cu 26%"}, {"frequency_cm-1": 112, "symmetry": "Ag", "relative_intensity": null, "raman_active": true, "kinetic_energy": "O 35%, Ba 31%, Se 28%"}, {"frequency_cm-1": 113, "symmetry": "Bg", "relative_intensity": null, "raman_active": true, "kinetic_energy": "O 43%, Se 27%, Ba 23%"}, {"frequency_cm-1": 114, "symmetry": "Bu (⊥ b)", "relative_intensity": 8, "raman_active": false, "kinetic_energy": "Ba 51%, Se 27%, O 16%"}, {"frequency_cm-1": 123, "symmetry": "Ag", "relative_intensity": null, "raman_active": true, "kinetic_energy": "O 56%, Ba 22%, Se 16%"}, {"frequency_cm-1": 127, "symmetry": "Bu (⊥ b)", "relative_intensity": 0, "raman_active": false, "kinetic_energy": "O 50%, Se 46%", "motion": "shifts SeO₃ groups"}, {"frequency_cm-1": 128, "symmetry": "Bg", "relative_intensity": null, "raman_active": true, "kinetic_energy": "Se 44%, O 26%, Cu 16%"}, {"frequency_cm-1": 129, "symmetry": "Au (∥ b)", "relative_intensity": 1, "raman_active": false, "kinetic_energy": "O 41%, Se 33%, Ba 22%"}, {"frequency_cm-1": 133, "symmetry": "Ag", "relative_intensity": null, "raman_active": true, "kinetic_energy": "Cu 48%, O 31%, Se 18%"}, {"frequency_cm-1": 133, "symmetry": "Bg", "relative_intensity": null, "raman_active": true, "kinetic_energy": "O 42%, Se 30%, Cu 22%"}, {"frequency_cm-1": 135, "symmetry": "Au (∥ b)", "relative_intensity": 0, "raman_active": false, "kinetic_energy": "Se 52%, O 40%", "motion": "shifts SeO₃ groups"}, {"frequency_cm-1": 140, "symmetry": "Bu (⊥ b)", "relative_intensity": 5, "raman_active": false, "kinetic_energy": "Cu 39%, O 35%, Se 23%"}, {"frequency_cm-1": 141, "symmetry": "Bg", "relative_intensity": null, "raman_active": true, "kinetic_energy": "O 29%, Cu 28%, Se 25%"}, {"frequency_cm-1": 142, "symmetry": "Ag", "relative_intensity": null, "raman_active": true, "kinetic_energy": "O 57%, Se 29%"}, {"frequency_cm-1": 149, "symmetry": "Au (∥ b)", "relative_intensity": 1, "raman_active": false, "kinetic_energy": "Cu 53%, O 35%"}, {"frequency_cm-1": 151, "symmetry": "Bu (⊥ b)", "relative_intensity": 8, "raman_active": false, "kinetic_energy": "O 67%, Cu 29%"}, {"frequency_cm-1": 155, "symmetry": "Ag", "relative_intensity": null, "raman_active": true, "kinetic_energy": "O 59%, Cu 23%"}, {"frequency_cm-1": 158, "symmetry": "Bu (⊥ b)", "relative_intensity": 1, "raman_active": false, "kinetic_energy": "O 81%", "motion": "turns SeO₃ groups"}, {"frequency_cm-1": 166, "symmetry": "Bg", "relative_intensity": null, "raman_active": true, "kinetic_energy": "O 61%, Cu 21%, Se 17%"}, {"frequency_cm-1": 167, "symmetry": "Ag", "relative_intensity": null, "raman_active": true, "kinetic_energy": "O 55%, Se 25%, Cu 19%"}, {"frequency_cm-1": 167, "symmetry": "Au (∥ b)", "relative_intensity": 0, "raman_active": false, "kinetic_energy": "O 63%, Se 25%", "motion": "turns SeO₃ groups"}, {"frequency_cm-1": 174, "symmetry": "Bg", "relative_intensity": null, "raman_active": true, "kinetic_energy": "O 69%, Cu 22%", "motion": "turns SeO₃ groups"}, {"frequency_cm-1": 176, "symmetry": "Bu (⊥ b)", "relative_intensity": 0, "raman_active": false, "kinetic_energy": "O 62%, Se 20%, Cu 17%"}, {"frequency_cm-1": 176, "symmetry": "Ag", "relative_intensity": null, "raman_active": true, "kinetic_energy": "O 57%, Se 26%"}, {"frequency_cm-1": 177, "symmetry": "Bg", "relative_intensity": null, "raman_active": true, "kinetic_energy": "Se 48%, O 40%", "motion": "shifts SeO₃ groups"}, {"frequency_cm-1": 183, "symmetry": "Au (∥ b)", "relative_intensity": 4, "raman_active": false, "kinetic_energy": "O 62%, Se 24%"}, {"frequency_cm-1": 220, "symmetry": "Bu (⊥ b)", "relative_intensity": 3, "raman_active": false, "kinetic_energy": "O 73%, Se 22%", "motion": "turns SeO₃ groups"}, {"frequency_cm-1": 223, "symmetry": "Ag", "relative_intensity": null, "raman_active": true, "kinetic_energy": "O 77%, Se 21%", "motion": "turns SeO₃ groups"}, {"frequency_cm-1": 229, "symmetry": "Au (∥ b)", "relative_intensity": 2, "raman_active": false, "kinetic_energy": "O 60%, Cu 32%"}, {"frequency_cm-1": 230, "symmetry": "Bu (⊥ b)", "relative_intensity": 5, "raman_active": false, "kinetic_energy": "O 61%, Cu 27%"}, {"frequency_cm-1": 238, "symmetry": "Au (∥ b)", "relative_intensity": 0, "raman_active": false, "kinetic_energy": "O 74%, Se 24%", "motion": "turns SeO₃ groups"}, {"frequency_cm-1": 239, "symmetry": "Bg", "relative_intensity": null, "raman_active": true, "kinetic_energy": "O 71%, Se 18%", "motion": "turns SeO₃ groups"}, {"frequency_cm-1": 256, "symmetry": "Bu (⊥ b)", "relative_intensity": 2, "raman_active": false, "kinetic_energy": "O 56%, Se 23%, Cu 20%"}, {"frequency_cm-1": 262, "symmetry": "Au (∥ b)", "relative_intensity": 0, "raman_active": false, "kinetic_energy": "O 64%, Se 20%", "motion": "turns SeO₃ groups"}, {"frequency_cm-1": 270, "symmetry": "Ag", "relative_intensity": null, "raman_active": true, "kinetic_energy": "O 48%, Cu 35%, Se 18%"}, {"frequency_cm-1": 273, "symmetry": "Bg", "relative_intensity": null, "raman_active": true, "kinetic_energy": "Cu 45%, O 29%, Se 24%"}, {"frequency_cm-1": 282, "symmetry": "Au (∥ b)", "relative_intensity": 2, "raman_active": false, "kinetic_energy": "O 45%, Cu 36%, Se 18%"}, {"frequency_cm-1": 295, "symmetry": "Bg", "relative_intensity": null, "raman_active": true, "kinetic_energy": "O 90%", "motion": "turns SeO₃ groups"}, {"frequency_cm-1": 305, "symmetry": "Bu (⊥ b)", "relative_intensity": 7, "raman_active": false, "kinetic_energy": "O 68%, Se 19%"}, {"frequency_cm-1": 311, "symmetry": "Au (∥ b)", "relative_intensity": 0, "raman_active": false, "kinetic_energy": "O 70%, Cu 16%"}, {"frequency_cm-1": 316, "symmetry": "Ag", "relative_intensity": null, "raman_active": true, "kinetic_energy": "O 79%", "motion": "turns SeO₃ groups"}, {"frequency_cm-1": 321, "symmetry": "Au (∥ b)", "relative_intensity": 1, "raman_active": false, "kinetic_energy": "O 78%", "motion": "bends SeO₃ groups"}, {"frequency_cm-1": 322, "symmetry": "Bu (⊥ b)", "relative_intensity": 3, "raman_active": false, "kinetic_energy": "O 70%, Se 17%", "motion": "bends SeO₃ groups"}, {"frequency_cm-1": 327, "symmetry": "Bg", "relative_intensity": null, "raman_active": true, "kinetic_energy": "O 63%, Cu 24%"}, {"frequency_cm-1": 328, "symmetry": "Bu (⊥ b)", "relative_intensity": 20, "raman_active": false, "kinetic_energy": "O 67%, Cu 25%"}, {"frequency_cm-1": 336, "symmetry": "Ag", "relative_intensity": null, "raman_active": true, "kinetic_energy": "O 73%, Cu 17%", "motion": "bends SeO₃ groups"}, {"frequency_cm-1": 338, "symmetry": "Bg", "relative_intensity": null, "raman_active": true, "kinetic_energy": "O 86%", "motion": "bends SeO₃ groups"}, {"frequency_cm-1": 339, "symmetry": "Ag", "relative_intensity": null, "raman_active": true, "kinetic_energy": "O 69%, Cu 19%"}, {"frequency_cm-1": 356, "symmetry": "Ag", "relative_intensity": null, "raman_active": true, "kinetic_energy": "O 87%", "motion": "bends SeO₃ groups"}, {"frequency_cm-1": 357, "symmetry": "Bu (⊥ b)", "relative_intensity": 3, "raman_active": false, "kinetic_energy": "O 89%", "motion": "bends SeO₃ groups"}, {"frequency_cm-1": 363, "symmetry": "Au (∥ b)", "relative_intensity": 1, "raman_active": false, "kinetic_energy": "O 89%", "motion": "bends SeO₃ groups"}, {"frequency_cm-1": 365, "symmetry": "Bg", "relative_intensity": null, "raman_active": true, "kinetic_energy": "O 89%", "motion": "bends SeO₃ groups"}, {"frequency_cm-1": 410, "symmetry": "Au (∥ b)", "relative_intensity": 0, "raman_active": false, "kinetic_energy": "O 88%", "motion": "bends SeO₃ groups"}, {"frequency_cm-1": 413, "symmetry": "Ag", "relative_intensity": null, "raman_active": true, "kinetic_energy": "O 86%", "motion": "bends SeO₃ groups"}, {"frequency_cm-1": 414, "symmetry": "Bu (⊥ b)", "relative_intensity": 10, "raman_active": false, "kinetic_energy": "O 87%", "motion": "bends SeO₃ groups"}, {"frequency_cm-1": 418, "symmetry": "Bg", "relative_intensity": null, "raman_active": true, "kinetic_energy": "O 89%", "motion": "bends SeO₃ groups"}, {"frequency_cm-1": 441, "symmetry": "Bu (⊥ b)", "relative_intensity": 19, "raman_active": false, "kinetic_energy": "O 83%", "motion": "bends SeO₃ groups"}, {"frequency_cm-1": 444, "symmetry": "Au (∥ b)", "relative_intensity": 6, "raman_active": false, "kinetic_energy": "O 85%", "motion": "bends SeO₃ groups"}, {"frequency_cm-1": 460, "symmetry": "Ag", "relative_intensity": null, "raman_active": true, "kinetic_energy": "O 86%", "motion": "bends SeO₃ groups"}, {"frequency_cm-1": 464, "symmetry": "Bg", "relative_intensity": null, "raman_active": true, "kinetic_energy": "O 91%", "motion": "bends SeO₃ groups"}, {"frequency_cm-1": 467, "symmetry": "Ag", "relative_intensity": null, "raman_active": true, "kinetic_energy": "O 89%", "motion": "bends SeO₃ groups"}, {"frequency_cm-1": 468, "symmetry": "Bg", "relative_intensity": null, "raman_active": true, "kinetic_energy": "O 85%", "motion": "bends SeO₃ groups"}, {"frequency_cm-1": 472, "symmetry": "Au (∥ b)", "relative_intensity": 14, "raman_active": false, "kinetic_energy": "O 92%", "motion": "bends SeO₃ groups"}, {"frequency_cm-1": 478, "symmetry": "Bu (⊥ b)", "relative_intensity": 0, "raman_active": false, "kinetic_energy": "O 92%", "motion": "bends SeO₃ groups"}, {"frequency_cm-1": 507, "symmetry": "Bu (⊥ b)", "relative_intensity": 2, "raman_active": false, "kinetic_energy": "O 80%, Se 16%", "motion": "bends SeO₃ groups"}, {"frequency_cm-1": 510, "symmetry": "Ag", "relative_intensity": null, "raman_active": true, "kinetic_energy": "O 80%, Se 16%", "motion": "bends SeO₃ groups"}, {"frequency_cm-1": 522, "symmetry": "Au (∥ b)", "relative_intensity": 13, "raman_active": false, "kinetic_energy": "O 79%", "motion": "bends SeO₃ groups"}, {"frequency_cm-1": 530, "symmetry": "Bg", "relative_intensity": null, "raman_active": true, "kinetic_energy": "O 79%", "motion": "bends SeO₃ groups"}, {"frequency_cm-1": 663, "symmetry": "Ag", "relative_intensity": null, "raman_active": true, "kinetic_energy": "O 82%, Se 18%", "motion": "stretches Se–O antisymmetrically"}, {"frequency_cm-1": 669, "symmetry": "Bg", "relative_intensity": null, "raman_active": true, "kinetic_energy": "O 82%, Se 18%", "motion": "stretches Se–O antisymmetrically"}, {"frequency_cm-1": 671, "symmetry": "Bu (⊥ b)", "relative_intensity": 100, "raman_active": false, "kinetic_energy": "O 83%, Se 17%", "motion": "stretches Se–O antisymmetrically"}, {"frequency_cm-1": 681, "symmetry": "Ag", "relative_intensity": null, "raman_active": true, "kinetic_energy": "O 83%, Se 17%", "motion": "stretches Se–O antisymmetrically"}, {"frequency_cm-1": 685, "symmetry": "Au (∥ b)", "relative_intensity": 20, "raman_active": false, "kinetic_energy": "O 83%, Se 17%", "motion": "stretches Se–O antisymmetrically"}, {"frequency_cm-1": 696, "symmetry": "Bu (⊥ b)", "relative_intensity": 22, "raman_active": false, "kinetic_energy": "O 83%, Se 17%", "motion": "stretches Se–O antisymmetrically"}, {"frequency_cm-1": 712, "symmetry": "Au (∥ b)", "relative_intensity": 55, "raman_active": false, "kinetic_energy": "O 82%, Se 18%", "motion": "stretches Se–O antisymmetrically"}, {"frequency_cm-1": 737, "symmetry": "Ag", "relative_intensity": null, "raman_active": true, "kinetic_energy": "O 83%, Se 17%", "motion": "stretches Se–O antisymmetrically"}, {"frequency_cm-1": 737, "symmetry": "Bg", "relative_intensity": null, "raman_active": true, "kinetic_energy": "O 83%, Se 17%", "motion": "stretches Se–O antisymmetrically"}, {"frequency_cm-1": 742, "symmetry": "Bg", "relative_intensity": null, "raman_active": true, "kinetic_energy": "O 83%, Se 16%", "motion": "stretches Se–O antisymmetrically"}, {"frequency_cm-1": 742, "symmetry": "Au (∥ b)", "relative_intensity": 0, "raman_active": false, "kinetic_energy": "O 85%", "motion": "stretches Se–O"}, {"frequency_cm-1": 750, "symmetry": "Bg", "relative_intensity": null, "raman_active": true, "kinetic_energy": "O 86%", "motion": "stretches Se–O antisymmetrically"}, {"frequency_cm-1": 754, "symmetry": "Bu (⊥ b)", "relative_intensity": 56, "raman_active": false, "kinetic_energy": "O 86%", "motion": "stretches Se–O"}, {"frequency_cm-1": 762, "symmetry": "Ag", "relative_intensity": null, "raman_active": true, "kinetic_energy": "O 85%", "motion": "stretches Se–O antisymmetrically"}, {"frequency_cm-1": 776, "symmetry": "Au (∥ b)", "relative_intensity": 10, "raman_active": false, "kinetic_energy": "O 87%", "motion": "stretches Se–O"}, {"frequency_cm-1": 784, "symmetry": "Bu (⊥ b)", "relative_intensity": 15, "raman_active": false, "kinetic_energy": "O 87%", "motion": "stretches Se–O"}, {"frequency_cm-1": 815, "symmetry": "Ag", "relative_intensity": null, "raman_active": true, "kinetic_energy": "O 87%", "motion": "stretches Se–O"}, {"frequency_cm-1": 815, "symmetry": "Au (∥ b)", "relative_intensity": 19, "raman_active": false, "kinetic_energy": "O 86%", "motion": "stretches Se–O"}, {"frequency_cm-1": 821, "symmetry": "Bg", "relative_intensity": null, "raman_active": true, "kinetic_energy": "O 88%", "motion": "stretches Se–O"}, {"frequency_cm-1": 821, "symmetry": "Bu (⊥ b)", "relative_intensity": 11, "raman_active": false, "kinetic_energy": "O 86%", "motion": "stretches Se–O"}, {"frequency_cm-1": 824, "symmetry": "Bg", "relative_intensity": null, "raman_active": true, "kinetic_energy": "O 88%", "motion": "stretches Se–O"}, {"frequency_cm-1": 825, "symmetry": "Au (∥ b)", "relative_intensity": 0, "raman_active": false, "kinetic_energy": "O 88%", "motion": "stretches Se–O"}, {"frequency_cm-1": 833, "symmetry": "Ag", "relative_intensity": null, "raman_active": true, "kinetic_energy": "O 89%", "motion": "stretches Se–O symmetrically"}, {"frequency_cm-1": 840, "symmetry": "Bu (⊥ b)", "relative_intensity": 9, "raman_active": false, "kinetic_energy": "O 86%", "motion": "stretches Se–O"}]}, "structure": {"cell": {"a": 5.301, "b": 13.246, "c": 8.914, "beta": 89.95}, "sites": [["Ba", "4e", 0.2295, 0.201, 0.3089], ["Cu", "4e", 0.2265, 0.6332, 0.9011], ["Se", "4e", 0.2656, 0.6381, 0.5357], ["Se", "4e", 0.3118, 0.0091, 0.7096], ["O", "4e", 0.0849, 0.7294, 0.4515], ["O", "4e", 0.2055, 0.593, 0.1096], ["O", "4e", 0.2162, 0.1148, 0.6232], ["O", "4e", 0.2842, 0.6953, 0.7088], ["O", "4e", 0.3705, 0.5048, 0.8306], ["O", "4e", 0.4431, 0.1607, 0.0287]], "relaxed_in": "r²SCAN", "starting_structure": "a calculated one from the Materials Project"}, "ground_state": {"method": "r²SCAN", "program": "dft", "energy_above_hull_meV_per_atom": 6, "magnetic_order": "ferromagnetic", "kind_of_order_is_decided_in_this_method": false}, "notes_on_the_results": {"notes": ["The Born charges, as means over directions and each element's atoms, are 2.82 for Ba, 2.01 for Cu, 2.36 for Se and −1.59 for O. A line's dipole needn't follow from the mean Born charges, since their principal values run from 1.44 to 2.50 for Cu, from 1.14 to 3.34 for Se and from −2.91 to −0.77 for O.", "The remaining notes are on the crystal's structure and ground state.", "The crystal lies 6 meV per atom above another structure of this formula, a measured one (COD 1529833) in space group C2/c.", "The magnetic order is undecided, since the lowest states are too close to rank with confidence.", "Without a U, the gap in r²SCAN of a compound with moments on an open d shell can be several times too narrow."]}, "run_times": {"this_property": ["r²SCAN finite-difference Γ-point phonons with their ground state (40 atoms, 24 k-points, spin-polarised): 33 min on 16 vCPUs (Intel Xeon).", "r²SCAN single point with Berry-phase polarisation, 61 runs (40 atoms, 72 k-points, spin-polarised): 58 s to 5.4 min each on 16 vCPUs, summing to 2.3 h.", "HSE06 single point (40 atoms, 8 k-points, spin-polarised): 4.7 min on 16 vCPUs (Intel Xeon).", "HSE06 DFPT permittivity and Born charges with their ground state (40 atoms, 8 k-points, further k-points of its own for the field's response, spin-polarised): 29 min on 32 vCPUs (Intel Xeon).", "Together these used 62 vCPU-hours."]}}